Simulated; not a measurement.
{"formula": "La4Ni3O8", "space_group": "I4/mmm", "property": "band gap and magnetic moments under pressure", "method": {"name": "r²SCAN+U (U = 2.4 eV on Ni), from cells of slightly less and more volume with the shape and atoms relaxed, at 0 K", "program": "dft", "known_error": "In our tests of r²SCAN on nine mostly stiff crystals without moments, the gap's dE/d ln V was on average 1.0 eV from the measured one and its dE/dP 7 meV per GPa, though a soft crystal's error per GPa can be many times that, and those tests say nothing of a magnet's slopes."}, "notes": ["The remaining notes are on the crystal's structure and ground state.", "In our tests on oxides, the gap in r²SCAN with a U missed measured ones by 0.5 eV on average, and was about as often too wide as too narrow.", "r²SCAN+U can choose the wrong magnetic order, or give one to a crystal that really has none."], "caution": "Some of these results are doubtful; see the notes after them.", "structure": {"cell": {"a": 4.026, "c": 25.65}, "sites": [["La", "4e", 0, 0, 0.2993], ["La", "4e", 0, 0, 0.4339], ["Ni", "2a", 0, 0, 0], ["Ni", "4e", 0, 0, 0.1196], ["O", "4c", 0, 0.5, 0], ["O", "4d", 0, 0.5, 0.25], ["O", "8g", 0, 0.5, 0.1252]], "relaxed_in": "r²SCAN+U (U = 2.4 eV on Ni)", "starting_structure": "a measured one from the Crystallography Open Database"}, "values": {"gap_slope_with_pressure_meV_per_GPa": 6.6, "gap_slope_with_log_volume_eV": -0.92, "least_direct_gap_slope_with_log_volume_eV": -1.25, "log_moment_slope_with_log_volume": 0.18, "hydrostatic_bulk_modulus_GPa": 140}, "measured": ["The measured bulk modulus is 134 GPa, at room temperature, by x-ray diffraction under pressure, on a polycrystal (Cheng et al., Physical Review Letters, 2012).", "Crystals usually soften as they warm, so a modulus that is measured at room temperature tends to lie below the true one at 0 K.", "Measured: bulk modulus 134 GPa (synchrotron powder XRD in a diamond anvil cell)."], "ground_state": {"method": "r²SCAN+U", "program": "dft", "energy_above_hull_meV_per_atom": 122, "band_gap_eV": 0.96, "magnetic_order": "antiferromagnetic"}, "notes_on_the_results": {"notes": ["With 2% less and more volume (steps of 0.02 in ln V), and the shape and atoms relaxed, in the same magnetic order, the pressure changes by +2.92 and −2.67 GPa, which is a bulk modulus of 140 GPa. Each 1% of volume changes a by 0.27% and c by 0.46%.", "The r²SCAN+U gap changes by +18 meV when squeezed and by −18 meV when stretched, so dE/d ln V is −0.92 eV and dE/dP is 6.6 meV per GPa.", "The least direct gap changes by +25 meV when squeezed and by −25 meV when stretched, so its dE/d ln V is −1.25 eV and its dE/dP is 9.0 meV per GPa.", "The integral of the spin density's size, which is 0.32 μB per atom, changes by −0.38% when squeezed and by +0.33% when stretched, so d ln m/d ln V is 0.18.", "A slope of under 1 eV in the volume is within the method's error, so even its sign is unsure.", "The remaining notes are on the crystal's structure and ground state.", "The lowest calculated mixture of competing phases rests on the fitted energy of Ni, with which that metal's compounds are usually off by 0.1 eV for each of its atoms, and seldom by over 0.3. Alloys and other metal-rich compounds of Ni are left out in r²SCAN+U, and one of them might lower the mixture."]}, "run_times": {"this_property": ["r²SCAN+U relaxation in a fixed cell, 6 runs (30 atoms, 100 k-points, spin-polarised): from 1.9 min (1 step) to 5.6 min (5 steps) on 16 vCPUs, summing to 24 min.", "r²SCAN+U single point with band energies, 3 runs (30 atoms, 100 k-points, bands at 31 k-points, spin-polarised): 65 to 82 s each on 16 vCPUs, summing to 3.8 min.", "Together these used 7.4 vCPU-hours."]}}